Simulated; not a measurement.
{"material": "Y₂Au on O-terminated diamond(001)", "family": "contacts to diamond", "design": {"semiconductor": "diamond", "face": "(001)", "contact": "Y2Au", "termination": "O"}, "name": "Y₂Au on O-terminated diamond(001)", "semiconductor": "diamond", "semiconductor_face": "(001)", "contact": "Y2Au", "contact_structure": "relaxed from COD 2018284", "contact_space_group": "Pnma", "spin": "none, so any magnetic order is left out", "terminating_element": "O", "segregated_element": null, "method": "Periodic cells of alternating semiconductor and contact, each with two interfaces and its own orientation of the contact, which takes the strain. The learned potential PET-MAD chose each cell's endings and arrangement. Our DFT code then relaxed all but the semiconductor's middle in r²SCAN (PAW, 480 eV). A barrier joins r²SCAN's Fermi level to the bulk's HSE06 band edges through the electrostatic potential in that middle, with spin–orbit coupling in the valence edge. It and the interface energy are means of the cell's two interfaces. The interface energy is against the bulk semiconductor and the strained contact, whose strain energy is the learned potential's, at the chemical potentials given, which are in the middle of any range that is left free, and against the pure element for any added atoms. That with no reservoir has each cell at the potentials that favour it least, of those that the two crystals allow. A relaxation has settled once its forces are under 0.12 eV/Å and the next step promises under 0.03 eV, or once they are under 0.35 eV/Å and two steps have gained under 0.03 eV.", "check_against_measurements": {"summary": "This method failed its comparison with measurements on such contacts. Against published hole barriers of 38 contacts on bare or terminated diamond, it was 0.62 eV off (root mean square), and 0.31 eV too high on average. The difference between two contacts or terminations was 0.66 eV off, which ties with the 0.67 eV of predicting none. Compounds and interface energies are unchecked. That comparison came before terminated faces were made to keep their order, and a rerun of most of those cases was no better. The calculated gap is 5.30 eV, against a measured 5.47 (as quoted by Baumann and Nemanich, Journal of Applied Physics 83, 2072, 1998). So these values are this method's, and aren't known to be a real contact's.", "properties": {}}, "notes": ["with one cell, the barrier is that of the arrangement found, and another search could give a different one", "the interface energy includes the added atoms' binding, against their own gas or crystal, so it can be negative", "every interface is clean and at 0 K; the search lets the outer 3 to 4 Å of each crystal mix, which for a reactive metal can take up most or all of the contact, as that may be only 11 Å thick", "the search is short and can miss the lowest arrangement, and the barriers have no image lowering or band bending", "the k-mesh is shifted to leave out the zone's centre, so states at a band's very edge aren't sampled; a negative barrier means that the Fermi level lies in the band, and its size is rough", "VASP supplied the band edges' small steps from the k-mesh to the true extrema, and the spin–orbit shift", "each face has one terminating atom for each of its outer atoms, and the search favoured arrangements that keep that layer on it under the contact"], "electron_barrier_eV": 3.73, "hole_barrier_eV": 1.57, "hse06_band_gap_eV": 5.3, "interface_energy_J_per_m2": -5.36, "interface_energy_with_no_reservoir_J_per_m2": -5.36, "values_are": "means over the cells", "cells_without_a_result": 0, "barrier_standard_error_eV": 0.52, "barrier_standard_error_is": "from the 0.52 eV by which such a contact's cells usually scatter", "chemical_potentials_against_the_elements_eV": {"C": 0.0, "Y": -0.55, "Au": -1.1}, "cells": [{"contact_face": "(001)", "contact_strains_percent": [5.7, 1.2], "area_angstrom2": 38.0, "formula": "C120Au6O12Y12", "electron_barrier_eV": 3.73, "hole_barrier_eV": 1.57, "interface_energy_J_per_m2": -5.36, "rough_electron_barriers_at_the_semiconductors_upper_and_lower_faces_from_the_field_in_its_middle_eV": [3.47, 3.98], "k_mesh": [6, 4, 1], "largest_force_eV_per_angstrom": 0.152, "relaxation_settled": true, "thickest_mixed_layer_angstrom": 0.0, "contact_atoms": 18, "contact_atoms_over_3.6_angstrom_from_the_semiconductors": 12, "structure_from_the_learned_potential": {"lattice_angstrom": [[5.035, 0.0, 0.0], [0.0, 7.553, 0.0], [1.63, -0.545, 33.146]], "species": ["Y", "Au", "Au", "Y", "Y", "Y", "O", "O", "O", "O", "O", "O", "C", "C", "C", "C", "C", "C", "C", "C", "C", "C", "C", "C", "C", "C", "C", "C", "C", "C", "C", "C", "C", "C", "C", "C", "C", "C", "C", "C", "C", "C", "C", "C", "C", "C", "C", "C", "C", "C", "C", "C", "C", "C", "C", "C", "C", "C", "C", "C", "C", "C", "C", "C", "C", "C", "C", "C", "C", "C", "C", "C", "C", "C", "C", "C", "C", "C", "C", "C", "C", "C", "C", "C", "C", "C", "C", "C", "C", "C", "C", "C", "C", "C", "C", "C", "C", "C", "C", "C", "C", "C", "C", "C", "C", "C", "C", "C", "C", "C", "C", "C", "C", "C", "C", "C", "C", "C", "C", "C", "C", "C", "C", "C", "C", "C", "C", "C", "C", "C", "C", "C", "O", "O", "O", "O", "O", "O", "Y", "Y", "Au", "Y", "Au", "Y", "Y", "Au", "Y", "Y", "Au", "Y"], "cartesian_positions_angstrom": [[4.775, 5.618, -14.38], [2.488, 7.436, -13.488], [-0.021, 3.355, -12.718], [0.006, 0.031, -11.495], [2.531, 2.263, -11.31], [2.509, 5.252, -11.305], [1.261, 3.766, -10.194], [3.744, 3.763, -10.171], [1.197, 6.334, -10.115], [3.831, 6.334, -10.114], [1.212, 1.207, -10.096], [3.826, 1.205, -10.093], [0.828, 3.772, -8.888], [4.21, 3.766, -8.884], [0.816, 6.292, -8.808], [4.22, 6.302, -8.807], [4.222, 1.253, -8.794], [0.821, 1.237, -8.793], [1.183, 5.022, -8.022], [3.868, 5.023, -8.031], [3.86, 2.522, -8.011], [1.175, 2.516, -8.025], [1.18, -0.015, -7.98], [3.861, -0.001, -7.982], [2.532, 5.028, -7.205], [2.515, 2.52, -7.2], [2.521, 7.549, -7.178], [-0.002, 5.024, -7.044], [0.004, 2.531, -7.041], [0.003, -0.0, -7.014], [2.52, 3.777, -6.271], [2.515, 1.257, -6.268], [2.517, 6.288, -6.268], [0.002, 1.264, -6.172], [0.005, 3.777, -6.177], [0.003, 6.289, -6.173], [3.764, 1.265, -5.33], [3.766, 3.782, -5.333], [1.272, 1.263, -5.334], [1.276, 3.776, -5.329], [1.275, 6.291, -5.329], [3.763, 6.292, -5.337], [1.274, 0.005, -4.448], [3.761, -0.001, -4.449], [3.763, 2.523, -4.445], [1.271, 5.034, -4.446], [1.272, 2.514, -4.445], [3.765, 5.039, -4.449], [2.518, 0.0, -3.561], [2.518, 2.518, -3.561], [2.518, 5.036, -3.561], [0.0, 0.0, -3.561], [0.0, 2.518, -3.561], [0.0, 5.036, -3.561], [2.518, 1.259, -2.67], [2.518, 3.777, -2.67], [2.518, 6.294, -2.67], [0.0, 1.259, -2.67], [0.0, 3.777, -2.67], [5.036, 6.294, -2.67], [3.777, 6.294, -1.78], [3.777, 1.259, -1.78], [3.777, 3.777, -1.78], [1.259, 6.294, -1.78], [1.259, 1.259, -1.78], [1.259, 3.777, -1.78], [3.777, 7.553, -0.89], [3.777, 2.518, -0.89], [3.777, 5.036, -0.89], [1.259, 7.553, -0.89], [1.259, 2.518, -0.89], [1.259, 5.036, -0.89], [0.0, 5.036, 0.0], [0.0, 0.0, 0.0], [0.0, 2.518, 0.0], [2.518, 5.036, 0.0], [2.518, 0.0, 0.0], [2.518, 2.518, 0.0], [0.0, 6.294, 0.89], [0.0, 1.259, 0.89], [0.0, 3.777, 0.89], [2.518, 6.294, 0.89], [2.518, 1.259, 0.89], [2.518, 3.777, 0.89], [1.259, 3.777, 1.78], [1.259, 6.294, 1.78], [1.259, 1.259, 1.78], [3.777, 3.777, 1.78], [3.777, 6.294, 1.78], [3.777, 1.259, 1.78], [1.259, 5.036, 2.67], [1.259, 7.553, 2.67], [1.259, 2.518, 2.67], [3.777, 5.036, 2.67], [3.777, 7.553, 2.67], [3.777, 2.518, 2.67], [2.518, 2.518, 3.561], [2.518, 5.036, 3.561], [2.518, 0.0, 3.561], [5.036, 2.518, 3.561], [5.036, 5.036, 3.561], [5.036, 0.0, 3.561], [2.512, 1.259, 4.442], [0.006, 1.258, 4.44], [0.014, 3.782, 4.449], [2.518, 3.777, 4.452], [2.508, 6.292, 4.451], [0.004, 6.29, 4.449], [3.777, 1.262, 5.301], [3.784, 3.782, 5.316], [3.774, 6.298, 5.315], [1.258, 1.255, 5.359], [1.266, 3.783, 5.374], [1.256, 6.276, 5.374], [3.78, 2.492, 6.171], [3.776, 0.032, 6.171], [3.774, 5.039, 6.182], [1.258, 7.518, 6.254], [1.26, 2.541, 6.252], [1.254, 5.034, 6.33], [2.56, 0.006, 7.108], [4.998, 2.519, 7.103], [2.559, 2.52, 7.103], [4.993, -0.001, 7.106], [4.95, 5.035, 7.167], [2.598, 5.039, 7.166], [2.495, 1.259, 7.941], [0.01, 1.256, 7.937], [4.611, 3.75, 7.971], [2.949, 3.751, 7.968], [4.605, 6.326, 7.982], [2.955, 6.328, 7.98], [1.258, 1.253, 8.758], [3.784, 1.269, 8.795], [5.021, 6.375, 9.255], [2.538, 6.375, 9.253], [5.01, 3.662, 9.284], [2.552, 3.662, 9.281], [1.262, 5.104, 10.349], [3.78, 2.595, 10.74], [3.778, 7.109, 11.272], [1.26, 0.357, 12.651], [1.261, 3.242, 12.799], [3.779, 5.256, 13.369], [3.767, 1.692, 14.69], [1.273, 7.165, 15.425], [1.268, 4.167, 15.517], [3.8, 6.449, 16.785], [3.814, 3.478, 16.983], [1.129, 1.369, 18.03]]}, "structure_relaxed_in_r2scan": {"lattice_angstrom": [[5.035, 0.0, 0.0], [0.0, 7.553, 0.0], [1.482, -0.675, 33.292]], "species": ["Y", "Au", "Au", "Y", "Y", "Y", "O", "O", "O", "O", "O", "O", "C", "C", "C", "C", "C", "C", "C", "C", "C", "C", "C", "C", "C", "C", "C", "C", "C", "C", "C", "C", "C", "C", "C", "C", "C", "C", "C", "C", "C", "C", "C", "C", "C", "C", "C", "C", "C", "C", "C", "C", "C", "C", "C", "C", "C", "C", "C", "C", "C", "C", "C", "C", "C", "C", "C", "C", "C", "C", "C", "C", "C", "C", "C", "C", "C", "C", "C", "C", "C", "C", "C", "C", "C", "C", "C", "C", "C", "C", "C", "C", "C", "C", "C", "C", "C", "C", "C", "C", "C", "C", "C", "C", "C", "C", "C", "C", "C", "C", "C", "C", "C", "C", "C", "C", "C", "C", "C", "C", "C", "C", "C", "C", "C", "C", "C", "C", "C", "C", "C", "C", "O", "O", "O", "O", "O", "O", "Y", "Y", "Au", "Y", "Au", "Y", "Y", "Au", "Y", "Y", "Au", "Y"], "cartesian_positions_angstrom": [[4.916, 5.702, -14.487], [2.535, 7.378, -13.507], [-0.029, 3.448, -12.727], [0.006, 0.036, -11.521], [2.52, 2.282, -11.315], [2.518, 5.249, -11.291], [1.271, 3.773, -10.195], [3.742, 3.772, -10.176], [1.207, 6.339, -10.132], [3.841, 6.336, -10.137], [1.208, 1.228, -10.121], [3.837, 1.228, -10.123], [0.822, 3.774, -8.893], [4.205, 3.774, -8.882], [0.817, 6.303, -8.82], [4.221, 6.302, -8.821], [4.221, 1.255, -8.81], [0.817, 1.256, -8.811], [1.176, 5.029, -8.038], [3.855, 5.031, -8.032], [3.859, 2.524, -8.025], [1.18, 2.526, -8.031], [1.179, 0.001, -7.998], [3.854, -0.0, -7.998], [2.513, 5.032, -7.216], [2.518, 2.523, -7.212], [2.516, 7.551, -7.196], [-0.0, 5.03, -7.047], [0.003, 2.527, -7.042], [-0.0, 0.001, -7.02], [2.52, 3.778, -6.284], [2.519, 1.262, -6.282], [2.518, 6.29, -6.282], [0.0, 1.266, -6.179], [0.001, 3.779, -6.185], [-0.001, 6.289, -6.18], [3.764, 1.262, -5.34], [3.767, 3.777, -5.341], [1.272, 1.26, -5.341], [1.272, 3.774, -5.344], [1.272, 6.288, -5.341], [3.764, 6.292, -5.34], [1.272, -0.002, -4.452], [3.764, 0.001, -4.451], [3.764, 2.518, -4.45], [1.271, 5.032, -4.452], [1.271, 2.516, -4.451], [3.764, 5.035, -4.451], [2.518, 0.0, -3.561], [2.518, 2.518, -3.561], [2.518, 5.036, -3.561], [0.0, 0.0, -3.561], [0.0, 2.518, -3.561], [0.0, 5.036, -3.561], [2.518, 1.259, -2.67], [2.518, 3.777, -2.67], [2.518, 6.294, -2.67], [0.0, 1.259, -2.67], [0.0, 3.777, -2.67], [5.036, 6.294, -2.67], [3.777, 6.294, -1.78], [3.777, 1.259, -1.78], [3.777, 3.777, -1.78], [1.259, 6.294, -1.78], [1.259, 1.259, -1.78], [1.259, 3.777, -1.78], [3.777, 7.553, -0.89], [3.777, 2.518, -0.89], [3.777, 5.036, -0.89], [1.259, 7.553, -0.89], [1.259, 2.518, -0.89], [1.259, 5.036, -0.89], [0.0, 5.036, 0.0], [0.0, 0.0, 0.0], [0.0, 2.518, 0.0], [2.518, 5.036, 0.0], [2.518, 0.0, 0.0], [2.518, 2.518, 0.0], [0.0, 6.294, 0.89], [0.0, 1.259, 0.89], [0.0, 3.777, 0.89], [2.518, 6.294, 0.89], [2.518, 1.259, 0.89], [2.518, 3.777, 0.89], [1.259, 3.777, 1.78], [1.259, 6.294, 1.78], [1.259, 1.259, 1.78], [3.777, 3.777, 1.78], [3.777, 6.294, 1.78], [3.777, 1.259, 1.78], [1.259, 5.036, 2.67], [1.259, 7.553, 2.67], [1.259, 2.518, 2.67], [3.777, 5.036, 2.67], [3.777, 7.553, 2.67], [3.777, 2.518, 2.67], [2.518, 2.518, 3.561], [2.518, 5.036, 3.561], [2.518, 0.0, 3.561], [5.036, 2.518, 3.561], [5.036, 5.036, 3.561], [5.036, 0.0, 3.561], [2.511, 1.26, 4.444], [0.01, 1.26, 4.444], [0.006, 3.779, 4.454], [2.516, 3.779, 4.455], [2.513, 6.291, 4.456], [0.004, 6.291, 4.456], [3.778, 1.262, 5.296], [3.779, 3.774, 5.319], [3.776, 6.299, 5.32], [1.26, 1.261, 5.362], [1.261, 3.791, 5.375], [1.259, 6.284, 5.378], [3.778, 2.487, 6.179], [3.779, 0.037, 6.177], [3.78, 5.034, 6.182], [1.263, 7.531, 6.263], [1.259, 2.547, 6.263], [1.261, 5.035, 6.329], [2.563, -0.006, 7.113], [4.996, 2.521, 7.116], [2.558, 2.52, 7.113], [4.996, -0.002, 7.112], [4.962, 5.034, 7.164], [2.598, 5.034, 7.163], [2.508, 1.255, 7.942], [0.018, 1.256, 7.943], [4.604, 3.755, 7.982], [2.952, 3.752, 7.98], [4.612, 6.318, 7.984], [2.95, 6.317, 7.987], [1.261, 1.251, 8.751], [3.777, 1.259, 8.816], [5.02, 6.37, 9.256], [2.537, 6.371, 9.257], [5.0, 3.657, 9.295], [2.555, 3.657, 9.294], [1.261, 5.108, 10.316], [3.778, 2.566, 10.771], [3.778, 7.117, 11.372], [1.262, 0.369, 12.793], [1.25, 3.279, 12.852], [3.772, 5.208, 13.473], [3.778, 1.735, 14.843], [1.252, 7.172, 15.538], [1.25, 4.172, 15.62], [3.781, 6.527, 16.857], [3.811, 3.464, 17.17], [1.151, 1.399, 18.091]]}}], "run_times": ["structure search with the learned potential PET-MAD (150 atoms): 1,078 s on 16 vCPUs (AMD EPYC).", "r²SCAN relaxation in our DFT code (150 atoms): 1,258 s on 16 vCPUs (Intel Xeon).", "r²SCAN single point in our DFT code (150 atoms): 470 s on 16 vCPUs (Intel Xeon)."]}